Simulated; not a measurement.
{"formula": "ZnAlPS", "space_group": "R3m", "property": "shifts of the vibrations at Γ with pressure", "method": {"name": "harmonic modes at Γ, from force constants by perturbation theory in r²SCAN, in cells with 2% less and more volume, with the shape and atoms relaxed", "program": "The DFT code, with our own scripts for the modes and their slopes", "known_error": "In our tests on 14 insulators without moments, half of 62 measured slopes, all under 10 cm⁻¹ per GPa, were met within 0.4, and nine in ten within 1.1."}, "notes": ["A Grüneisen parameter is −d ln ν/d ln V, and a slope is that times the frequency over the bulk modulus, both at zero pressure and 0 K.", "In our tests, two codes' Grüneisen parameters differed by up to 0.15 for lines above 170 cm⁻¹, and mostly by up to 0.4 for those from 90 to 150, and none under 90 was compared. For a line near 90 cm⁻¹ that pressure softens fast, they were −5.9 and −4.4.", "Polar modes are taken at their transverse frequencies.", "The remaining notes are on the crystal's structure and ground state.", "The gap in r²SCAN is typically 20 to 30% too narrow, by our tests."], "values": {"highest_mode_slope_cm-1_per_GPa": 6.9, "highest_mode_gruneisen_parameter": 1.25, "least_gruneisen_parameter_of_modes_from_50_cm-1": -0.9, "modes": [{"frequency_cm-1": 92, "symmetry": "E", "allowed_in": "Raman and infrared", "gruneisen_parameter": -0.9, "slope_cm-1_per_GPa": -1.0, "kinetic_energy_and_motion": "Zn 33%, P 33%, Al 29%"}, {"frequency_cm-1": 245, "symmetry": "A1", "allowed_in": "Raman and infrared", "gruneisen_parameter": 0.97, "slope_cm-1_per_GPa": 2.9, "kinetic_energy_and_motion": "Zn 53%, S 29%, Al 15%"}, {"frequency_cm-1": 250, "symmetry": "E", "allowed_in": "Raman and infrared", "gruneisen_parameter": 2.03, "slope_cm-1_per_GPa": 6.1, "kinetic_energy_and_motion": "S 74%, Zn 25%"}, {"frequency_cm-1": 361, "symmetry": "A1", "allowed_in": "Raman and infrared", "gruneisen_parameter": 1.14, "slope_cm-1_per_GPa": 5.0, "kinetic_energy_and_motion": "P 70%, S 26%; stretches Zn–P"}, {"frequency_cm-1": 414, "symmetry": "A1", "allowed_in": "Raman and infrared", "gruneisen_parameter": 1.23, "slope_cm-1_per_GPa": 6.1, "kinetic_energy_and_motion": "Al 67%, S 24%; stretches Al–S"}, {"frequency_cm-1": 456, "symmetry": "E", "allowed_in": "Raman and infrared", "gruneisen_parameter": 1.25, "slope_cm-1_per_GPa": 6.9, "kinetic_energy_and_motion": "Al 53%, P 47%"}], "bulk_modulus_GPa": 83, "percent_change_of_axes_for_1_percent_of_volume": {"a": 0.34, "c": 0.32}}, "structure": {"cell": {"a": 3.847, "c": 18.768}, "sites": [["Zn", "3a", 0, 0, 0], ["Al", "3a", 0, 0, 0.4977], ["P", "3a", 0, 0, 0.1243], ["S", "3a", 0, 0, 0.6207]], "relaxed_in": "r²SCAN", "starting_structure": "a calculated one, made by putting other elements into a structure from the Materials Project or the Crystallography Open Database and relaxing it with the learned potential PET-OMat"}, "ground_state": {"method": "r²SCAN", "program": "dft", "energy_above_hull_meV_per_atom": 0, "magnetic_order": "none"}, "notes_on_the_results": {"notes": ["A separate calculation of its harmonic spectrum, by frozen waves, found no imaginary mode at its own wavevectors."]}, "run_times": {"this_property": ["r²SCAN relaxation in a fixed cell, 5 runs (4 atoms, 500 k-points): from 6 s (1 step) to 12 s (4 steps) on 4 vCPUs (AMD EPYC), summing to 45 s.", "r²SCAN DFPT Γ-point phonons with their ground state, 3 runs (4 atoms, 196 k-points): 14 s each on 4 vCPUs (AMD EPYC), summing to 42 s.", "Together these used 5.8 vCPU-minutes."]}}